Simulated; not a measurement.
{"formula": "ScFe2BC", "space_group": "Cmcm", "property": "altermagnetism and spin splitting", "method": {"name": "r²SCAN", "program": "dft", "known_error": "Its classing of a given order agreed with a second analysis for all 137 antiferromagnets in our tests, so it is as sure as the calculated order and structure."}, "notes": ["The remaining notes are on the crystal's structure and ground state.", "r²SCAN puts the magnetic metals Cr, Fe and Co too low in energy beside many of their compounds, so one that has been made can seem unstable, most of all where that element is among its competing phases.", "r²SCAN can give a metal moments that are too large, or that the real one lacks, and can choose the wrong order."], "values": {"is_altermagnet": false, "largest_spin_moment_within_a_sphere_μB": 1.77, "best_other_order_less_best_altermagnet_meV_per_magnetic_atom": -105}, "structure": {"cell": {"a": 3.259, "b": 10.097, "c": 6.523}, "sites": [["Sc", "4c", 0, 0.4593, 0.25], ["Fe", "8f", 0, 0.1737, 0.0609], ["B", "4c", 0, 0.7352, 0.25], ["C", "4a", 0, 0, 0]], "relaxed_in": "r²SCAN", "starting_structure": "a calculated one, made by putting other elements into a structure from the Materials Project or the Crystallography Open Database and relaxing it with the learned potential PET-OMat"}, "ground_state": {"method": "r²SCAN", "program": "dft", "energy_above_hull_meV_per_atom": 75, "magnetic_order": "antiferromagnetic"}, "notes_on_the_results": {"notes": ["In the calculated order, spins are parallel out to 3.26 Å, and opposed in all of the Fe–Fe pairs at 3.60 Å and in none at 3.96 Å. The real crystal's pattern can be another.", "It isn't an altermagnet, since a translation takes one spin's atoms to the other's, which makes the two spins' bands the same at every k-point. Of the orders that were searched, the best altermagnet lies 105 meV per Fe higher. That compares the best order of each sort on the structure and k-points of the search's rougher runs, and so leaves out what each gains by relaxing."]}}